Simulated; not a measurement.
{"what": "Modifying a surface, as before an etch: O replaced by 2 Br, on bare monoclinic HfO₂(-111)", "coverage": "9 exchanges in the cell, which is 6.9 per nm², or 3 for each (1×1) cell of the unreconstructed face", "series": "The coverage changes, through 1, 2, 4, 7 and 9 in the cell.", "method": "Plane-wave PAW DFT in our DFT code, with a smooth cutoff centred on 570 eV, a Γ-centred 2×2 mesh, a dipole correction, and Gaussian smearing of 0.02 eV, extrapolated to zero. Slabs and gases were relaxed in r²SCAN+rVV10. RPBE, rev-vdW-DF2 and HSE06 are single points on the r²SCAN+rVV10 structures and lattice, and of those only rev-vdW-DF2 has dispersion. The cell keeps the untreated lattice, so a modified layer can be strained. Energies have no zero-point, thermal or spin–orbit terms, and none is a barrier. Each slab's energy had a search for lower electronic states, spin-polarised ones included (a lighter one in HSE06). Each gas is the lowest of a few shapes, in each functional's own lowest spin, which needn't be the measured ground state.", "starting_surface": "Hf₃₆O₇₂, over 131.0 Å². The slab was cut from the bulk crystal, with 3 trilayers, of which the lowest is held. Its back is bare and relaxed.", "search": "Basin hopping with short anneals, on the learned potentials PET-MAD-XS and PET-MAD-S (1.6), which have no spin, tried 25,738 structures, with the added atoms on the surface, in its bonds and beneath it. From the lowest, 200 more were tried on another learned potential. In at least one round the lowest there didn't count, as part of its layer had come off or stood too high. The lowest structures on like materials and with other added elements were also tried here, first on a learned potential. The structure shown was missed by this coverage's own search, and made from the lowest with another element in the added one's place. The surface's own atoms could move, but none was added or lost beyond the exchange, which fixes only the net composition. A structure didn't count if a molecule had come off, if two like added atoms had bonded, if one lay among the held atoms, or if it stood over 6 Å above the starting top. DFT calculated 21 of them and relaxed 8, with PET-MAD-S choosing the optimiser's steps. The lowest in this cell needn't be the real surface's form, nor one that it can reach.", "known_errors": "This surface's values haven't been checked against measurements. On elemental metals, r²SCAN+rVV10 overbound 14 measured adatoms by a mean 12% of their bonds (0.41 eV), and RPBE erred by 5%. Against nine measured enthalpies of reactions among main-group gases, the bare electronic energies were off by a mean 2% (0.16 eV) in r²SCAN+rVV10, 8% in RPBE, 5% in rev-vdW-DF2 and 2% in HSE06. Against four of tungsten's fluorides, which also lack spin–orbit coupling, r²SCAN+rVV10 overbound by a mean 7% (0.9 eV). Removal energies haven't been checked against measurements, and aren't etch rates. They can jump by several eV between coverages, with how well the hole heals. Of about 1,600 whose remaining atoms another calculation also reached, a fifth were over 10% lower with the rest in its lowest known form. RPBE's removal energies can be far below the others'. In one test each on Si, TiN and HfO₂, relaxing the slabs in RPBE at its own volume raised them by 1, 5 and 19% (up to 0.65 eV), which closed under a fifth of that difference. A second search, twice as hard and from another seed, ended over 0.05 eV a cell above or below the first in 3 of 78 plain overlayers, and in 33 of 76 rebuilt layers. Those 33 differed by a median 3% of the mean reaction energy (0.04 eV), and four by over 10%. On the same structures and one k-point, VASP differed from our DFT code by a mean 0.7% in both 173 reaction energies (0.01 eV) and 100 removal energies (0.03 eV). Lower structures can still have been missed. A rebuilt layer's shift of levels depends on the structure that its search ended in, which all the methods share. In 76 such layers a second search moved it by a mean 22% (0.24 eV) in r²SCAN+rVV10, and by up to 2 eV, with a change of sign. It moved 78 plain overlayers' shifts by a mean 4%, and seven of those by 0.05 to 0.5 eV.", "lowest_structure_in_r²SCAN+rVV10": "Back bonds broken in the cell, besides those of the atoms that were exchanged: 3. Added atoms that lie beneath a neighbour: 5. Atoms other than H, N, O, S and halogens that lie over 1.2 Å from the starting places that they best match: 2 Hf (up to 6.1 Å; 2 lifted by over 1.5 Å, and at most 4.3).", "reaction_energies_eV (negative is downhill)": [{"reaction": "O(surface) + 2 HBr(g) → 2 Br(surface) + H₂O(g)", "mean_from_the_starting_surface": {"r²SCAN+rVV10": -0.7, "RPBE": -0.03, "rev-vdW-DF2": -0.54, "HSE06": -0.44}, "methods_on_its_sign": "too near zero to tell", "mean_from_7_to_9_in_the_cell": {"r²SCAN+rVV10": 0.22, "RPBE": 0.6, "rev-vdW-DF2": 0.28, "HSE06": 0.33}}, {"reaction": "O(surface) + Br₂(g) → 2 Br(surface) + 1/2 O₂(g)", "mean_from_the_starting_surface": {"r²SCAN+rVV10": 0.74, "RPBE": 1.38, "rev-vdW-DF2": 1.0, "HSE06": 1.09}, "methods_on_its_sign": "they agree"}], "taking_off_an_atom": {"about": "The energy to take one atom of the surface into the gas, alone or with ligands from within 5 Å. PET-MAD-S ranked up to 12 unlike atoms that have enough within that reach, mostly with only their own and the nearest others, and DFT relaxed what the easiest of those left behind. That had no further search, so each value is an upper bound on its reaction's energy in this cell. A lone atom was taken from a modified site. Bonds and moves are net changes, since a like atom can drop into the hole. Only these products were tried.", "from_this_surface": [{"leaves_as": "HfBr₄(g)", "its_unpaired_electrons_in_r²SCAN+rVV10": 0, "energy_eV": {"r²SCAN+rVV10": 0.6, "RPBE": -1.3, "rev-vdW-DF2": 0.34, "HSE06": -0.42}, "methods_on_the_sign": "they disagree, though the two with dispersion agree", "bonds_cut": {"Hf–Br": 2}, "its_ligands": "It had 4 of its 4 ligands already.", "atoms_tried": 4, "largest_move_of_the_rest_Å": 1.21}]}, "the_modified_layer": {"about": "All in r²SCAN+rVV10, as means over each group. For the surface's own atoms, two numbers are the values before and after the modification. Bonds are judged by distance. A back bond joins two of the starting surface's atoms, other than H and terminal groups, and counts as broken once it's 25% longer or another atom has gone into it. ICOHP (more negative for a stronger covalent bond, and not a bond energy) and the bond order ICOBI come from our DFT code's own, still provisional projection, and compare only between bonds of the same elements. Bader's charges are left out where their basins are in doubt. Löwdin's depend on the projection, and show only trends.", "added_atoms": [{"atoms": "7 Br, bonded to 1 Hf", "height_over_those_Å": 1.17, "Bader_charge_e": -0.55, "Löwdin_charge_e": -0.21, "Br–Hf": {"length_Å": 2.482, "range_Å": [2.44, 2.57], "ICOHP_eV": -5.28, "ICOBI": 1.08}}, {"atoms": "6 Br, bonded to 2 Hf", "height_over_those_Å": 1.55, "Bader_charge_e": -0.61, "Löwdin_charge_e": -0.15, "Br–Hf": {"length_Å": 2.709, "range_Å": [2.57, 2.85], "ICOHP_eV": -3.32, "ICOBI": 0.55}}, {"atoms": "5 Br, bonded to 2 Hf, with at least one of those over 0.6 Å above it", "height_over_those_Å": 0.4, "Bader_charge_e": -0.64, "Löwdin_charge_e": -0.26, "Br–Hf": {"length_Å": 2.774, "range_Å": [2.62, 2.93], "ICOHP_eV": -2.88, "ICOBI": 0.48}}], "lowest_and_highest_added_atom_over_the_starting_top_Å": [-1.89, 4.93], "mean_distance_to_the_nearest_like_added_atom_Å": {"Br": 3.45}, "the_surface's_atoms": [{"atoms": "4 Hf, bonded to 1 Br of the added atoms", "rise_Å": 0.0, "Bader_charge_e": [2.7, 2.66], "change_of_Löwdin_charge_e": -0.11, "back_bonds_an_atom": {"before": 6.2, "kept": 5.5, "lost_in_the_exchange": 0.8}, "kept_back_bonds": {"to": "O", "length_Å": [2.121, 2.1], "ICOHP_eV": [-4.65, -4.8], "ICOBI": [0.567, 0.573]}}, {"atoms": "7 Hf, bonded to 2 Br of the added atoms", "rise_Å": -0.03, "Bader_charge_e": [2.69, 2.61], "change_of_Löwdin_charge_e": -0.18, "back_bonds_an_atom": {"before": 6.4, "kept": 4.7, "lost_in_the_exchange": 1.7}, "kept_back_bonds": {"to": "O", "length_Å": [2.175, 2.103], "ICOHP_eV": [-4.17, -4.72], "ICOBI": [0.509, 0.571]}}, {"atoms": "1 lifted Hf, bonded to 5 Br of the added atoms", "rise_Å": 4.0, "Bader_charge_e": [2.69, 2.25], "change_of_Löwdin_charge_e": -0.64, "back_bonds_an_atom": {"before": 6.0, "kept": 0.0, "broken": 1.0, "lost_in_the_exchange": 5.0}}, {"atoms": "1 lifted Hf, bonded to 6 Br of the added atoms", "rise_Å": 4.35, "Bader_charge_e": [2.69, 2.26], "change_of_Löwdin_charge_e": -0.66, "back_bonds_an_atom": {"before": 6.0, "kept": 0.0, "broken": 2.0, "lost_in_the_exchange": 4.0}}], "broken_back_bonds_in_the_cell": 3}, "levels_eV": {"about": "The edges are the highest filled and lowest empty levels on the mesh, from the vacuum over the top face. The whole slab's are often states of its untreated back, so the upper half's take only levels with a third or more of their weight above about the starting slab's middle, and can jump by 1 eV or more as a level crosses that share. They are a thin slab's, which may be surface states, and aren't the bulk's ionisation energy or electron affinity.", "edges": {"r²SCAN+rVV10": {"before": {"whole_slab": [-6.84, -2.36], "upper_half": [-6.84, -2.36]}, "after": {"whole_slab": [-7.49, -4.7], "upper_half": [-7.49, -4.7]}}, "HSE06": {"before": {"whole_slab": [-7.53, -1.91], "upper_half": [-7.53, -1.91]}, "after": {"whole_slab": [-7.96, -4.37], "upper_half": [-7.96, -4.37]}}}, "rise_of_the_vacuum_level_over_the_held_atoms'_potential": {"r²SCAN+rVV10": 2.05, "RPBE": 2.01, "rev-vdW-DF2": 1.82, "HSE06": 2.15}}, "other_structures": {"others_that_r²SCAN+rVV10_relaxed_to_within_0.01_to_0.2_eV_a_cell": 0, "some_with_other_sites_or_bonds (which needn't be the next lowest)": [{"r²SCAN+rVV10_energy_above_this_one_eV_a_cell": 0.62, "added_atoms": "7 Br bonded to 1 Hf; 5 Br bonded to 2 Hf, with at least one of those over 0.6 Å above it; 4 Br bonded to 2 Hf; 1 Br bonded to 3 Hf; 1 Br bonded to 3 Hf, with at least one of those over 0.6 Å above it. Broken bonds of the surface's own: 4."}]}, "structure": {"about": "Relaxed in r²SCAN+rVV10, in Cartesian Å, and without its 45 deepest atoms.", "cell": [[11.87, 0.0, 0.0], [-4.945, 11.033, 0.0], [0.0, 0.0, 28.0]], "added": ["Br -0.18 0.45 15.70", "Br 2.06 3.38 15.27", "Br 4.83 6.04 15.21", "Br 1.12 6.89 14.76", "Br 8.20 8.14 14.54", "Br 3.46 0.11 14.37", "Br 4.54 3.53 12.48", "Br 5.88 9.85 12.38", "Br 0.96 1.55 12.11", "Br 3.30 7.26 12.10", "Br 1.12 4.73 11.75", "Br 1.26 10.18 11.60", "Br 6.68 6.43 11.55", "Br -2.19 9.32 11.42", "Br 9.22 1.64 11.24", "Br -2.23 5.27 11.03", "Br 0.25 7.45 9.80", "Br -0.44 3.24 8.88"], "others": ["Hf 2.85 5.29 13.96", "Hf -3.84 10.52 13.87", "O 3.34 1.64 10.27", "O 3.93 9.09 10.11", "Hf -0.54 11.01 9.87", "O 4.02 5.30 9.87", "Hf 4.91 7.22 9.86", "Hf 4.52 3.31 9.76", "O 5.70 1.51 9.72", "O 6.49 3.89 9.70", "Hf 5.16 10.58 9.63", "O 6.24 8.78 9.49", "Hf 2.08 5.55 9.46", "O 0.19 0.15 9.42", "Hf 1.58 1.61 9.34", "Hf 7.54 2.17 9.31", "Hf -3.75 9.28 9.28", "Hf 7.84 5.45 9.21", "Hf 2.19 9.18 9.14", "O 2.46 3.61 8.93", "O 8.12 0.13 8.84", "O -3.30 7.41 8.82", "O -2.30 10.82 8.69", "O 3.04 7.28 8.67", "O 8.66 3.66 8.53", "O 6.02 6.30 8.39", "O 0.47 10.16 8.37", "O 4.53 2.90 7.66", "O 5.17 10.30 7.60", "O -1.20 6.42 7.52", "O 1.62 5.54 7.35", "O 7.23 1.93 7.23", "O -3.96 9.35 7.21", "O 1.69 1.79 7.20", "O 2.45 9.22 7.07", "O 8.02 5.56 6.99", "Hf 2.80 3.75 6.79", "Hf -2.73 7.41 6.78", "Hf 8.41 0.15 6.73", "O 9.68 1.72 6.62", "O -1.52 9.07 6.60", "O 4.02 5.36 6.57", "Hf 2.91 7.16 6.49", "Hf -2.67 10.87 6.47", "Hf 8.54 3.59 6.46", "Hf 5.99 5.96 6.32", "O 4.85 7.79 6.30", "Hf 0.38 9.63 6.28", "O 4.22 0.44 6.24", "Hf -0.28 2.25 6.21", "Hf -0.15 5.71 6.08", "O -1.39 4.07 6.06", "Hf 5.48 2.06 6.05", "Hf 6.14 9.38 6.03"]}, "beyond_DFT": {"method": "The RPA is exact exchange and the random-phase approximation's correlation on PBEsol's orbitals, in our DFT code, as single points without spin on the r²SCAN+rVV10 structures, and rSE adds renormalised single excitations. The slabs have one shifted k-point, or 2×2 where that needed a large correction, and 10 Å or more of vacuum, and the response a cutoff of 200 eV, with our DFT code's own corrections for the mesh and that cutoff. A 2×2 mesh moved three such energies by at most 2%, and six with large corrections by 1 to 22% (about 0.02 eV at most). 400 eV moved three on Si(100) by about 1%. These values haven't been checked against measurements.", "k_mesh": "1×1", "reaction": "O(surface) + 2 HBr(g) → 2 Br(surface) + H₂O(g)", "mean_from_the_starting_surface_eV": {"RPA": -0.56, "RPA+rSE": -0.59}, "doubts": ["rSE may overbind on a metal with an empty d shell: against 13 measured adsorptions on TiO₂ it did so by a mean 29% (0.23 eV), where the plain RPA erred by 8%."]}, "run_times": ["r²SCAN+rVV10 relaxation of the starting surface in our DFT code, with other functionals' single points (108 atoms): 774 s on 16 vCPUs (AMD EPYC).", "r²SCAN+rVV10 relaxations of a gas in our DFT code, with other functionals' single points, 5 runs (2 to 5 atoms): 143 to 800 s each on 8 vCPUs (AMD EPYC).", "relaxations with the treatment undone, on the learned potential PET-MAD-S (1.6): 122 s on 16 vCPUs (AMD EPYC).", "HSE06 single points in our DFT code, from r²SCAN+rVV10's states (108 atoms): 64 s on one H200.", "basin hopping on the learned potentials PET-MAD-XS and PET-MAD-S (1.6), 2 runs (117 atoms): 3,682 to 5,770 s each on 16 vCPUs (AMD EPYC).", "random changes to structures, with no calculation: 6 s on 4 vCPUs (AMD EPYC).", "relaxations with a learned potential, and not DFT, 4 runs (117 atoms): 1 to 40 s each on one shared H100.", "r²SCAN+rVV10 relaxations of a coverage's candidates in our DFT code, with other functionals' single points, 2 runs (117 atoms): 1,401 to 5,026 s each on 16 vCPUs (AMD EPYC, Intel Xeon).", "r²SCAN+rVV10 relaxations of the surfaces that products leave behind, in our DFT code, with other functionals' single points (112 atoms): 885 s on 16 vCPUs (AMD EPYC).", "HSE06 single points in our DFT code, from r²SCAN+rVV10's states (117 atoms): 113 s on one H100.", "the RPA on PBEsol's orbitals, in our DFT code, 2 runs (3 to 117 atoms): 14 to 80 s each on one H100.", "the RPA on PBEsol's orbitals, in our DFT code, 2 runs (2 to 108 atoms): 13 to 71 s each on one H200."]}